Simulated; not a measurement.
{"formula": "Ca(ClO4)2·4H2O", "space_group": "P-1", "property": "orbital make-up of the electronic states", "method": {"name": "r²SCAN+rVV10, with Löwdin's projections of the states", "program": "our DFT code", "known_error": "In our tests on 61 crystals, our DFT code and VASP agreed within 0.05 eV on a centre and 1 point on a share nine times in ten, but another choice of orbitals often changes a share by 10 to 60% of itself, and typically moves a centre by 0.1 eV, or by 0.3 for an early metal's d and 0.7 for a metal's p."}, "notes": ["Our DFT code projects the states on free atoms' orbitals, made orthogonal by Löwdin's method, and our own script averages over energy, so counts and shares are approximate.", "A shell's centre is the mean energy of the middle 80% of its filled states, over all its element's atoms, and its marks are the means around their 10% and 90% points. Its count includes its share of the bonds, so a formally empty shell has one too.", "What a shell has below the lowest energy that is counted, as in the 2s bands of N, O and F, is left out, so its count can be short.", "Energies are from the valence-band top, and states are counted down to −12 eV. A shell may have gaps between its marks, so its centre is a mean and needn't be a level. Weight in a distant band can pull a mark far out, and the centre too.", "The shares of the highest filled and the lowest empty state are means over any states that are degenerate with them. Those within 0.3 eV can differ, since a flatter band nearby can outweigh that state.", "The empty d shell of Ca is projected on for the shares, and not for the counts.", "The d shell of Ca is wide enough to take in part of the neighbours' states, so its weight in the filled states can be too high.", "The remaining notes are on the crystal's structure and ground state.", "The gap in r²SCAN+rVV10 is typically 20 to 30% too narrow, by our tests."], "caution": "Some of these results are doubtful; see the notes after them.", "values": {"filled_shells": {"H 1s": {"electrons_per_atom": 0.3, "centre_eV": -6.29, "lower_mark_eV": -7.7, "upper_mark_eV": -3.6}, "Cl 3p": {"electrons_per_atom": 1.4, "centre_eV": -7.27, "lower_mark_eV": -7.7, "upper_mark_eV": -5.1}, "O 2p": {"electrons_per_atom": 4.8, "centre_eV": -2.86, "lower_mark_eV": -7.2, "upper_mark_eV": -0.3}}, "shares_within_0.3_eV_of_the_valence_band_top_percent": {"O 2p": 99, "the rest": 1}, "shares_within_0.3_eV_of_the_conduction_band_bottom_percent": {"H 1s": 25, "O 2p": 13, "Ca 3d": 3, "Cl 3p": 1, "the rest": 59}, "shares_of_the_highest_filled_state_percent": {"O 2p": 99, "the rest": 1}, "shares_of_the_lowest_empty_state_percent": {"H 1s": 25, "O 2p": 11, "Ca 3d": 2, "Cl 3p": 1, "the rest": 61}}, "structure": {"cell": {"a": 5.329, "b": 7.8, "c": 11.251, "alpha": 81.65, "beta": 90.4, "gamma": 89.54}, "sites": [["Ca", "2i", 0.0105, 0.2673, 0.2583], ["H", "2i", 0.1763, 0.5925, 0.3211], ["H", "2i", 0.1703, 0.996, 0.8827], ["H", "2i", 0.2955, 0.9403, 0.2881], ["H", "2i", 0.2956, 0.8278, 0.9486], ["H", "2i", 0.3153, 0.5875, 0.2018], ["H", "2i", 0.3153, 0.6847, 0.543], ["H", "2i", 0.4312, 0.5591, 0.6494], ["H", "2i", 0.4554, 0.0616, 0.1972], ["Cl", "2i", 0.1818, 0.1656, 0.5837], ["Cl", "2i", 0.2616, 0.3371, 0.9388], ["O", "2i", 0.069, 0.7737, 0.3909], ["O", "2i", 0.0667, 0.2243, 0.9066], ["O", "2i", 0.1852, 0.9777, 0.6051], ["O", "2i", 0.2398, 0.2245, 0.459], ["O", "2i", 0.2395, 0.3597, 0.0636], ["O", "2i", 0.2441, 0.5043, 0.8648], ["O", "2i", 0.2448, 0.886, 0.8695], ["O", "2i", 0.2618, 0.514, 0.2744], ["O", "2i", 0.2744, 0.6138, 0.6178], ["O", "2i", 0.287, 0.0453, 0.2308], ["O", "2i", 0.3645, 0.2311, 0.6594], ["O", "2i", 0.4934, 0.738, 0.0799]], "relaxed_in": "r²SCAN+rVV10", "starting_structure": "a calculated one from the Materials Project"}, "ground_state": {"method": "r²SCAN+rVV10", "program": "our DFT code", "energy_above_hull_meV_per_atom": 31, "magnetic_order": "none"}, "notes_on_the_results": {"notes": ["The rest of the states lies in shells that aren't named, such as most elements' outer s, or in no orbital, as between the atoms. At the conduction-band bottom it is so large that the named shells are a poor description. Most metals' empty p shells aren't projected on, so their neighbours' counts and shares take in part of that weight."]}, "run_times": {"this_property": ["Our DFT code, r²SCAN+rVV10 single point with density of states, 2 runs (46 atoms, 60 k-points, 385-point k-mesh for the density of states): 1.8 to 1.9 min each on 16 vCPUs (AMD EPYC).", "Of these, the runs added for the analysis of the shells (methods run: r²SCAN+rVV10) used 29 vCPU-minutes.", "Of these, the runs added for the analysis of the band edges (methods run: r²SCAN+rVV10) used 30 vCPU-minutes.", "A calculation may also rest on runs that weren't added for it."]}}